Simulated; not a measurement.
{"material": "amorphous Ta₆₀Al₂₄Ge₁₆ oxide", "nominal_atomic_percent": {"Al": 7.55, "Ge": 5.03, "O": 68.55, "Ta": 18.87}, "how_its_cells_were_made": "The learned potential PET-MAD-S 1.6 cooled 6 melts of about 99 atoms (starting temperature 3900 to 4400 K) at 85 to 97 K/ps, with its pressure corrected to DFT's, to 45% of their starting temperature, and then to 300 K in a few ps. VASP, in r²SCAN+rVV10 without spin, then relaxed each glass's atoms and volume at 0 K. Springs kept the hot anions from pairing. So fast a quench leaves more disorder than a real glass has, and the composition may really crystallise or unmix.", "cell": "Number 5 of 6. One cell's values scatter about the glass's.", "atoms_in_the_cell": {"Al": 7, "Ge": 5, "O": 68, "Ta": 19}, "structure": {"method": "A learned potential's quench, last relaxed in r²SCAN+rVV10 by our DFT code.", "cubic_cell_side_angstrom": 10.889, "positions_angstrom": {"Al": [[2.78, 10.85, 5.98], [9.61, 8.71, 9.39], [8.76, 0.87, 0.42], [5.92, 5.56, 5.29], [3.56, 1.32, 8.89], [1.31, 6.89, 1.87], [6.4, 10.51, 1.41]], "Ge": [[8.48, 9.63, 3.2], [0.6, 1.04, 10.52], [10.05, 6.31, 7.04], [3.67, 4.32, 8.64], [2.34, 6.75, 7.13]], "O": [[3.09, 3.81, 1.62], [8.31, 7.84, 3.02], [6.28, 3.84, 5.84], [2.6, 6.49, 3.04], [7.15, 5.9, 3.89], [8.16, 9.75, 9.45], [4.47, 8.22, 2.15], [9.73, 4.32, 3.98], [1.91, 3.93, 4.15], [3.6, 1.76, 10.64], [9.39, 7.78, 0.0], [9.15, 2.29, 1.36], [5.74, 9.55, 0.07], [5.15, 7.3, 4.42], [2.2, 7.78, 0.66], [8.89, 1.42, 6.81], [0.87, 5.83, 7.13], [1.97, 9.09, 3.05], [6.81, 10.62, 7.33], [3.48, 0.03, 7.65], [8.23, 10.55, 1.62], [2.45, 7.86, 8.43], [7.96, 2.87, 8.82], [5.61, 3.18, 0.85], [4.54, 6.87, 10.13], [9.85, 0.94, 9.98], [7.46, 4.32, 10.85], [6.23, 6.41, 6.79], [0.91, 2.6, 0.42], [3.78, 5.76, 7.6], [3.8, 9.82, 4.94], [1.51, 9.77, 6.74], [0.08, 1.87, 3.38], [6.79, 6.64, 1.15], [6.55, 9.4, 2.85], [5.09, 5.47, 2.43], [0.1, 3.16, 8.89], [5.91, 1.22, 5.29], [9.23, 4.75, 7.21], [3.1, 1.85, 5.58], [7.3, 3.38, 3.02], [8.73, 5.35, 1.8], [10.0, 5.19, 10.05], [1.72, 0.8, 9.2], [4.26, 4.82, 4.96], [5.37, 4.33, 9.14], [4.56, 2.9, 3.4], [3.43, 2.82, 7.9], [7.36, 6.49, 9.4], [9.62, 6.73, 5.41], [0.89, 5.37, 1.1], [9.59, 7.57, 8.08], [2.51, 1.07, 2.46], [10.79, 6.99, 2.9], [5.24, 0.74, 1.95], [8.1, 9.78, 4.95], [2.64, 7.38, 5.55], [2.38, 4.77, 9.71], [0.26, 9.49, 9.35], [3.33, 9.73, 10.02], [5.47, 1.31, 8.98], [1.43, 0.36, 4.77], [0.14, 2.76, 6.25], [8.41, 1.32, 4.16], [7.09, 0.99, 10.71], [5.72, 8.62, 8.51], [10.2, 9.97, 3.27], [0.62, 10.84, 1.01]], "Ta": [[6.45, 2.81, 9.91], [1.91, 9.72, 8.52], [9.13, 2.68, 3.16], [6.45, 10.31, 9.17], [4.87, 2.77, 5.23], [1.25, 2.34, 4.87], [7.61, 0.48, 5.81], [6.68, 4.57, 1.76], [9.33, 6.18, 3.64], [3.9, 8.33, 0.2], [0.77, 4.28, 10.52], [3.44, 8.26, 4.08], [3.9, 1.97, 1.56], [3.38, 4.76, 3.18], [9.61, 2.99, 7.72], [5.76, 6.76, 8.54], [6.28, 7.46, 2.81], [1.0, 10.71, 2.89], [8.6, 6.12, 10.87]]}}, "density": {"method": "The volume that VASP's r²SCAN+rVV10 gave after the learned potential's quench.", "known_error": "It was 4% from the measured density (root mean square) in 45 oxide glasses and dense films.", "g_per_cm3": 6.53}, "thermal_conductivity": {"method": "Calculated by the harmonic theory of Allen and Feldman, in r²SCAN+rVV10 without spin, by our plane-wave PAW DFT code. That relaxed the cell's atoms again at its volume, to 0.003 eV/Å, and found its force constants by perturbation theory, at 500 eV and Γ. They were interpolated to 4×4×4 wavevectors, with the long-ranged forces of the Born charges. A mode's diffusivity sums its couplings to the others by the heat flux, and we gave that sum's delta function a Gaussian's standard deviation of 1.2 meV, which is four spacings of the lower half of the modes. The modes have Bose–Einstein statistics, and the structure is frozen at every temperature. Anharmonicity, the long free paths of sound waves, any electrons' heat and a film's interfaces are left out.", "known_error": "It usually reads low, and it failed its check on films. For about 55 bulk oxide glasses at room temperature, it gave a median 0.8 of the measured value, and 0.65 to 1.1 for eight in ten. About a quarter of those were measured as diffusivities, which we multiplied by our own heat capacities. For 19 oxide and nitride films the median was 0.8 too, but that range was 0.5 to 1.6, and it predicted the changes between one laboratory's films no better than assuming none. In–Zn and In–Ga–Zn oxides read 0.45 to 0.75, and no oxide of Hf or Zr could be checked. Other temperatures are nearly unchecked, and the cold values can be much lower still, as Si₃N₄'s was at 100 K.", "cautions": ["Some of these results are doubtful; see the notes after them."], "at_300_k_w_per_m_k": 0.721, "along_x_y_and_z_at_300_k_w_per_m_k": [0.736, 0.723, 0.706], "by_temperature_w_per_m_k": {"100 K": 0.382, "150 K": 0.512, "200 K": 0.604, "250 K": 0.671, "300 K": 0.721, "400 K": 0.789, "500 K": 0.829, "600 K": 0.855}, "notes_on_the_results": {"cautions": ["In this cell, some interpolated modes away from Γ are imaginary, and are left out."]}}, "dielectric_response": {"method": "Perturbation theory in r²SCAN+rVV10 by our DFT code, on a shifted 2×2×2 mesh, with the ions' part from the harmonic modes at Γ. One soft mode can dominate that part in a cell.", "known_error": "These weren't themselves checked against measurements. In 356 oxide cells both constants were a median 2% above those of a method in VASP, whose static constant erred by about 25% against measured oxides. That one was 1.6 to 1.8 times too high for five of nine films with much La or Zr, and only 0.4 to 0.6 of the four highest measured constants, those of Nb₂O₅, SrTa₂O₆, LaLuO₃ and a bismuth borate.", "electronic_dielectric_constant": 3.83, "static_dielectric_constant": 14.9, "mean_born_charges_e": {"Al": 3.28, "Ge": 3.97, "O": -2.25, "Ta": 5.79}}, "run_times": ["r²SCAN+rVV10 relaxation, perturbation theory with a field and Allen–Feldman sums in our DFT code (99 atoms): 522 s on 16 vCPUs (AMD EPYC)."]}